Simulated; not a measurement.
{"formula": "MgAgAu4Zn2", "space_group": "R-3m", "property": "Mössbauer parameters", "of": {"nucleus": "197Au"}, "method": {"name": "r²SCAN", "program": "dft", "known_error": "Those of linear gold(I) were 11 to 38% too small, and those of square-planar gold(III) up to 1.9 mm/s off, most of all where the measured one is near zero."}, "notes": ["Spin–orbit coupling is left out, which can move the gradients at and beside Au. In our tests it moved some heavy elements' by next to nothing, and Bi's in Bi₂Se₃ by over half.", "The line was fitted to shifts from −1.47 to +2.45 mm/s, so one outside that range may be further off."], "values": {"sites": {"Au1": {"isomer_shift_mm_per_s": null, "quadrupole_splitting_mm_per_s": 0.81, "Vzz_1e21_V_per_m2": 7.62, "asymmetry": 0, "Vzz_axis": "along c (along its bonds to Mg and Zn)"}, "Au2": {"isomer_shift_mm_per_s": null, "quadrupole_splitting_mm_per_s": -0.6, "Vzz_1e21_V_per_m2": -5.62, "asymmetry": 0, "Vzz_axis": "along c (along its bonds to Ag and Zn)"}}}, "structure": {"cell": {"a": 4.536, "c": 22.246}, "sites": [["Mg", "3a", 0, 0, 0], ["Ag", "3b", 0, 0, 0.5], ["Au", "6c", 0, 0, 0.1219], ["Au", "6c", 0, 0, 0.3726], ["Zn", "6c", 0, 0, 0.2489]], "relaxed_in": "r²SCAN", "starting_structure": "a calculated one from the Alexandria database"}, "ground_state": {"method": "r²SCAN", "program": "dft", "energy_above_hull_meV_per_atom": 28, "magnetic_order": "none"}, "notes_on_the_results": {"notes": ["The parameters are for atoms at rest. Velocities are for the γ ray of 77.3 keV. The splitting has the sign of eQVzz, for the ground level's tabulated quadrupole moment Q of +547 mb (Stone, IAEA, INDC(NDS)-0833, 2021). A site's number counts its element's sites in the structure's order.", "At Au1 the isomer shift comes out as +2.11 mm/s.", "At Au2 the isomer shift comes out as +2.56 mm/s.", "By Löwdin's projections in the DFT code, Au1's d orbitals hold 9.81 electrons, and dxy + dx²−y² − (dxz + dyz)/2 − dz² is −0.01, with z along the axis of Vzz; Au2's d orbitals hold 9.81 electrons, and dxy + dx²−y² − (dxz + dyz)/2 − dz² is +0.01, with z along the axis of Vzz. These counts move charge from anions to cations, so they compare only between sites with like neighbours, and to about 0.03 electron. A positive imbalance makes Vzz more positive, but uneven p orbitals, which aren't counted, often outweigh it.", "The isomer shift is against a source in Pt, from the density at the nucleus by a straight line that is fitted to the measured shifts of 12 sites. It misses those by nearly a fifth of their range, so the shift isn't given as a value."]}, "run_times": {"this_property": ["r²SCAN single point with electric field gradients (8 atoms, 2,916 k-points): 1.9 min on 4 vCPUs (Intel Xeon).", "r²SCAN single point with electric field gradients on a coarser k-mesh as a check (8 atoms, 1,372 k-points): 66 s on 4 vCPUs (Intel Xeon).", "r²SCAN single point (8 atoms, 864 k-points): 28 s on 4 vCPUs (AMD EPYC).", "Together these used 14 vCPU-minutes."]}}